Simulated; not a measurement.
{"formula": "BaAgScSe2S", "space_group": "Cmcm", "property": "elastic stiffness", "method": {"name": "r²SCAN, from the stresses under strains of about 1% with the atoms relaxed, at 0 K", "program": "dft", "known_error": "In our tests of r²SCAN on semiconductors and insulators without moments, the bulk modulus was typically 6% from the measured one (167 crystals), and the shear modulus 4%, mostly too high (57)."}, "notes": ["The constants are the independent ones, in Voigt's notation, with x along a and y in the plane of a and b.", "The first three moduli are a polycrystal's, as Hill's means of Reuss's and Voigt's bounds, and they give the sound speeds and the Debye temperature. The hydrostatic bulk modulus is a single crystal's, in the limit of zero pressure. The minimum conductivity is Cahill's estimate of what vibrations alone would carry in the same solid fully disordered, at high temperature, and isn't the crystal's.", "An elastically stable crystal can still have unstable vibrations.", "The remaining notes are on the crystal's structure and ground state.", "r²SCAN puts Cu's and Ag's filled d levels too high, so such a compound's gap is typically 0.6 to 1.1 eV too narrow, and can close."], "values": {"bulk_modulus_GPa": 54.5, "shear_modulus_GPa": 30.7, "young_modulus_GPa": 77.5, "poisson_ratio": 0.26, "elastically_stable": true, "elastic_constants_GPa": {"C11": 104, "C12": 33.7, "C13": 32.9, "C22": 83.4, "C23": 33.7, "C33": 105, "C44": 27.1, "C55": 29.2, "C66": 34.0}, "density_g_per_cm3": 5.42, "hydrostatic_bulk_modulus_GPa": 54.2, "bulk_modulus_bounds_GPa": [54.2, 54.8], "shear_modulus_bounds_GPa": [30.5, 30.9], "universal_anisotropy_index": 0.08, "bulk_over_shear_modulus": 1.78, "young_moduli_along_x_y_z_GPa": [86.0, 66.9, 87.7], "linear_compressibilities_along_x_y_z_per_TPa": [5.47, 7.62, 5.34], "longitudinal_sound_speed_km_per_s": 4.2, "transverse_sound_speed_km_per_s": 2.38, "mean_sound_speed_km_per_s": 2.64, "debye_temperature_K": 271, "minimum_lattice_thermal_conductivity_W_per_m_K": 0.59}, "structure": {"cell": {"a": 4.128, "b": 13.906, "c": 10.249}, "sites": [["Ag", "4c", 0, 0.47, 0.25], ["Ba", "4c", 0, 0.7429, 0.25], ["Sc", "4a", 0, 0, 0], ["Se", "8f", 0, 0.3674, 0.0411], ["S", "4c", 0, 0.0711, 0.25]], "relaxed_in": "r²SCAN", "starting_structure": "a calculated one from the Open Quantum Materials Database"}, "ground_state": {"method": "r²SCAN", "program": "dft", "energy_above_hull_meV_per_atom": 35, "magnetic_order": "none"}, "run_times": {"this_property": ["r²SCAN relaxation in a fixed cell for the elastic constants, 7 runs (12 atoms, 80 k-points): from 8 s (1 step) to 20 s (5 steps) on 16 vCPUs (AMD EPYC), summing to 1.8 min."]}}